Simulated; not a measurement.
{"subject": "Segregation of Al in place of Co to the coincidence interface of B20 CoSi(001) with N-terminated TiN(111)", "series": ["Guests in place of Co at the coincidence interface of B20 CoSi(001) with N-terminated TiN(111), in which the guest changes", "Al in place of Co at the interfaces of CoSi (B20), in which the other material or the faces that meet changes"], "method": "Plane-wave PAW r²SCAN, at a cutoff of 510 eV, with no spin–orbit coupling, zero-point energy or entropy. The periodic cell has 249 sites and one guest for every 1.15 nm² of the interface, 8.8 Å from its images. Its size is fixed, and its second interface, whose atoms are held, is 13.5 Å away across the CoSi. The learned potential PET-MAD proposed forms at the interface from 91 starts. r²SCAN relaxed 7 of those forms, mostly the likeliest to be lowest. The perfect crystal, in a cell of 128 sites, was searched likewise. Throughout, the perfect crystal included, the guest replaces one Co atom. It may prefer another sort of site, which isn't compared here. A guest beside a vacancy wasn't tried, and a large one may lie lower there. Nor was it tried on the sites of the TiN or inside that, where it may lie lower. Relaxations ran to 0.015 eV/Å, looser than the program's default, on 3 k-points with a Gaussian smearing of 0.25 eV. Each energy is a single point on 24 k-points, at a smearing of 0.15 eV, with a search for lower electronic states, extrapolated to no smearing. In those the program solves a few k-points and interpolates to the rest, which isn't its default, and the search's trials take a coarser mesh. The other cells' meshes are about as dense. The other methods are such single points on r²SCAN's lowest structures, scaled to their own volume of CoSi: PBEsol (480 eV, lengths × 1.0007) and RPBE (480 eV, lengths × 1.0174). Neighbours are an element's atoms up to 1.25 times as far as its nearest. A segregation energy is a form's energy less that of the guest's lowest form in the perfect crystal, so a negative one means that the interface binds it. The perfect crystal's lowest form was also relaxed in r²SCAN in a cell of 432 sites. That changes its lowest energy by -0.26 eV in r²SCAN, and the segregation energies count from there. PBEsol and RPBE take r²SCAN's change. Whether the guest would dissolve or precipitate isn't tested.", "known_errors": "In our tests on 6 cases at interfaces, twice the area moved the lowest segregation energy by 0.04 eV on average (8% of the mean size, and at most 0.11 eV), and the change in the work of separation by 0.07 eV on average (8% of the mean size, and at most 0.18 eV). Harder searches on other potentials found a form over 0.05 eV lower, in the bulk or at the interface, in none of 20 random cases, and on the faces in 4 of 20. None of those tests had a compound wire or SiO2. ", "lab_check": "Too few measurements could be compared to pass or fail our segregation energies at interfaces. Against the only one, a loosely measured enthalpy at Al's interface with Al₂O₃, r²SCAN bound the guest too weakly, by 57% of the measured size.", "clean_interface": {"method": "r²SCAN", "surface_cells_of_wire_and_partner": [6, 15], "angle_between_their_shortest_lattice_vectors_deg": 0.0, "wire_strain_percent": 0, "partner_principal_strains_percent": [1.5, -2.4], "wire_thickness_A": 13.5, "partner_thickness_A": 8.8, "wire_atoms_in_a_full_layer": 24, "wire_atoms_added_at_the_interface": 0, "wires_outer_layers": [{"atoms": 24, "spacing_from_the_partners_first_layer_A": 2.03}], "pairs_across_the_interface": {"Co-N": {"shortest_A": 1.83, "within_2.36_A": {"pairs_per_nm2": 7.8, "mean_A": 1.98}}, "Co-Ti": {"shortest_A": 2.67, "within_3.43_A": {"pairs_per_nm2": 9.5, "mean_A": 3.05}}, "Si-N": {"shortest_A": 1.73, "within_2.18_A": {"pairs_per_nm2": 6.9, "mean_A": 1.8}}, "Si-Ti": {"shortest_A": 2.82, "within_3.25_A": {"pairs_per_nm2": 9.5, "mean_A": 3.06}}}, "work_of_separation_J_m2": 1.67, "work_of_adhesion_against_a_perfect_face_J_m2": 1.67, "work_of_parting_one_layer_within_the_wire_J_m2": 3.31, "doubts": ["Some of these results are doubtful; see the notes after them."], "found_by": "learned potentials' searches over translations and the number of the wire's formula units, with the lowest forms relaxed in r²SCAN. The orientation and termination were chosen, and the interface was kept sharp.", "notes_on_the_results": {"doubts": ["It has an electronic state 0.53 eV a cell below the one in which it was relaxed."]}}, "doubts": ["Some of these results are doubtful; see the notes after them."], "in_the_perfect_crystal": [{"form": "in place of Co", "r²SCAN": {"site_without_the_guest": {"neighbours": "7 Si at a mean 2.35 Å and 6 Co at a mean 2.70 Å", "Voronoi_volume_A3": 10.5}, "guest_to_neighbours_A": {"Si": [2.44, 2.48, 2.48, 2.48, 2.54, 2.55, 2.55], "Co": [2.55, 2.55, 2.55, 2.64, 2.64, 2.64]}, "guest_Voronoi_volume_A3": 11.4, "largest_move_of_the_host_A": 0.18, "guest_Bader_charge_e": 2.26, "guest_Hirshfeld_moment_muB": 0.0}, "PBEsol": {"guest_Hirshfeld_moment_muB": 0.0}, "RPBE": {"guest_Hirshfeld_moment_muB": 0.0}}], "at_the_interface": [{"form": "in place of Co, on the plane (the tightest site)", "such_places_per_nm2": 0.87, "r²SCAN": {"site_without_the_guest": {"neighbours": "2 N at a mean 2.07 Å, 5 Si at a mean 2.41 Å, 3 Co at a mean 2.71 Å and 1 Ti at a mean 2.67 Å", "Voronoi_volume_A3": 10.5}, "guest_off_that_site_A": 1.23, "guest_to_neighbours_A": {"N": [1.89, 1.89, 1.94], "Si": [2.34, 2.56, 2.88], "Co": [2.5, 2.78]}, "guest_Voronoi_volume_A3": 10.8, "largest_move_of_the_host_A": 0.29, "guest_Bader_charge_e": 2.42, "guest_Hirshfeld_moment_muB": 0.0, "segregation_energy_eV": -2.12}, "PBEsol": {"guest_Hirshfeld_moment_muB": 0.0}, "RPBE": {"guest_Hirshfeld_moment_muB": 0.0}}, {"form": "in place of Co, 1.1 Å from the plane (the roomiest site)", "such_places_per_nm2": 0.87, "r²SCAN": {"site_without_the_guest": {"neighbours": "1 N at a mean 2.00 Å, 6 Si at a mean 2.51 Å and 5 Co at a mean 2.90 Å", "Voronoi_volume_A3": 11.8}, "guest_to_neighbours_A": {"N": [1.92], "Si": [2.51, 2.63, 2.71, 2.72, 2.72, 2.95], "Co": [2.61, 2.61, 2.68, 3.06]}, "guest_Voronoi_volume_A3": 13.0, "largest_move_of_the_host_A": 0.28, "guest_Bader_charge_e": 2.15, "guest_Hirshfeld_moment_muB": 0.01, "segregation_energy_eV": -2.1}}, {"form": "in place of Co, 0.8 Å from the plane", "such_places_per_nm2": 0.87, "r²SCAN": {"site_without_the_guest": {"neighbours": "2 N at a mean 2.08 Å, 5 Si at a mean 2.42 Å, 3 Co at a mean 2.73 Å and 1 Ti at a mean 2.70 Å", "Voronoi_volume_A3": 10.7}, "guest_to_neighbours_A": {"N": [1.92, 1.95], "Si": [2.44, 2.54, 2.57, 2.81, 2.87], "Co": [2.56, 2.8, 3.1]}, "guest_Voronoi_volume_A3": 11.3, "largest_move_of_the_host_A": 0.23, "guest_Bader_charge_e": 2.29, "guest_Hirshfeld_moment_muB": 0.0, "segregation_energy_eV": -2.03}}, {"form": "in place of Co, 0.4 Å from the plane", "such_places_per_nm2": 0.87, "r²SCAN": {"site_without_the_guest": {"neighbours": "1 N at a mean 1.87 Å and 5 Si at a mean 2.41 Å", "Voronoi_volume_A3": 10.9}, "guest_off_that_site_A": 0.6, "guest_to_neighbours_A": {"N": [1.83, 2.16, 2.17], "Si": [2.51, 2.56, 2.56, 2.91, 2.94]}, "guest_Voronoi_volume_A3": 11.1, "largest_move_of_the_host_A": 0.27, "guest_Bader_charge_e": 2.33, "guest_Hirshfeld_moment_muB": 0.01, "segregation_energy_eV": -1.92}}, {"form": "in place of Co, 0.9 Å from the plane", "such_places_per_nm2": 0.87, "r²SCAN": {"site_without_the_guest": {"neighbours": "1 N at a mean 1.83 Å and 5 Si at a mean 2.37 Å", "Voronoi_volume_A3": 10.8}, "guest_to_neighbours_A": {"N": [1.82], "Si": [2.39, 2.51, 2.57, 2.72, 2.8], "Co": [2.5, 2.54, 2.64]}, "guest_Voronoi_volume_A3": 11.9, "largest_move_of_the_host_A": 0.27, "guest_Bader_charge_e": 2.21, "guest_Hirshfeld_moment_muB": 0.01, "segregation_energy_eV": -1.84}}, {"form": "in place of Co, 0.9 Å from the plane", "such_places_per_nm2": 0.87, "r²SCAN": {"site_without_the_guest": {"neighbours": "1 N at a mean 1.86 Å, 5 Si at a mean 2.34 Å and 3 Co at a mean 2.65 Å", "Voronoi_volume_A3": 10.5}, "guest_to_neighbours_A": {"N": [1.83], "Si": [2.39, 2.52, 2.58, 2.72, 2.8], "Co": [2.45, 2.52, 2.58]}, "guest_Voronoi_volume_A3": 11.8, "largest_move_of_the_host_A": 0.32, "guest_Bader_charge_e": 2.19, "guest_Hirshfeld_moment_muB": 0.0, "segregation_energy_eV": -1.67}}], "lowest_form": {"segregation_energy_eV": {"r²SCAN": -2.12, "PBEsol": -2.14, "RPBE": -1.91}, "agreement": "The methods agree on the sign. In r²SCAN, PBEsol and RPBE the interface binds the guest. They span 0.23 eV, or 11% of the largest."}, "cohesion": {"method": "The cell is parted between its two materials by 13 Å of vacuum, with a dipole correction, and relaxed. The change in the work of separation is the guest's energy on the faces less that in its lowest form at the interface (Rice and Wang's measure), so a positive one strengthens it and a negative one embrittles it. This is ideal brittle parting, with no plasticity, and it matters only as far as the guest gathers there. r²SCAN relaxed 3 of the potential's forms on the faces. The two materials stay joined at the cell's second interface.", "lab_check": "This sort missed its lab check, of the sign of a guest's effect on adhesion. With the guest in the lowest form that counted on either face, r²SCAN (in some cases r²SCAN+rVV10) had the right sign in 12 of 13 cases where it lowers a measured adhesion, and in 6 of 11 where it raises one (3 of 11 before we found values on oxides' faces unsound, and stopped counting them). With the guest kept on the wire's face those were 9 of 13 and 9 of 11. Most of the measurements are loose, and a bare face can be far more reactive than a real one.", "doubts": ["Some of these results are doubtful; see the notes after them."], "with_the_guest_on_the_face_of_the_wire": {"form": "in place of Co, 0.2 Å beyond the outermost plane of the face of CoSi", "r²SCAN": {"site_without_the_guest": {"neighbours": "5 Si at a mean 2.30 Å and 3 Co at a mean 2.67 Å"}, "guest_off_that_site_A": 0.31, "guest_to_neighbours_A": {"Si": [2.42, 2.47, 2.54, 2.63, 2.69], "Co": [2.61, 2.73, 2.77]}, "largest_move_of_the_host_A": 0.19, "guest_Bader_charge_e": 1.66, "guest_Hirshfeld_moment_muB": 0.01, "change_in_work_function_eV": -0.12, "segregation_energy_eV": -1.32}, "PBEsol": {"guest_Hirshfeld_moment_muB": 0.0}, "RPBE": {"guest_Hirshfeld_moment_muB": 0.0}, "change_in_work_of_separation_eV_per_guest": {"r²SCAN": 0.8, "PBEsol": 0.6, "RPBE": 0.67}, "at_this_coverage": {"r²SCAN": {"J_m2": 0.11, "percent_of_the_clean_work": 6.7}}, "agreement": "The methods agree on the sign. In r²SCAN, PBEsol and RPBE it raises the work of this parting, which isn't the easiest. They span 0.20 eV, or 25% of the largest."}, "with_the_guest_on_the_face_of_the_other_material": {"form": "1.0 Å beyond the outermost plane of the face of TiN, with one Co site left empty on the other face", "r²SCAN": {"site_without_the_guest": {"neighbours": "5 Si at a mean 2.30 Å and 3 Co at a mean 2.67 Å"}, "guest_to_neighbours_A": {"N": [1.86, 1.86, 1.88]}, "largest_move_of_the_host_A": 0.23, "guest_Bader_charge_e": 2.11, "guest_Hirshfeld_moment_muB": 0.36, "change_in_work_function_eV": -1.09, "segregation_energy_eV": -2.98}, "PBEsol": {"guest_Hirshfeld_moment_muB": 0.25}, "RPBE": {"guest_Hirshfeld_moment_muB": 0.34}, "change_in_work_of_separation_eV_per_guest": {"r²SCAN": -0.85, "PBEsol": -1.27, "RPBE": -0.57}, "at_this_coverage": {"r²SCAN": {"J_m2": -0.12, "percent_of_the_clean_work": -7.1}}, "agreement": "The methods agree on the sign. In r²SCAN, PBEsol and RPBE it lowers the work of separation of the interface. They span 0.70 eV, or 55% of the largest."}, "notes_on_the_results": {"doubts": ["In r²SCAN and RPBE, on the faces, the cell without the guest is magnetic, which may be an artefact."]}}, "structure": {"about": "The lowest form at the interface, relaxed in r²SCAN, in Å, from the guest outwards. The interface is normal to z.", "cell": [[8.764, 0.0, 0.0], [-4.382, 13.147, 0.0], [0.747, -0.185, 22.295]], "atoms": "Al 0.00 0.00 0.00; N -1.46 0.87 0.82; N 0.04 -1.70 0.82; N 1.43 0.94 0.90; Si 1.37 -0.35 -1.87; Co 0.28 1.65 -1.87; Si -1.78 1.66 -0.81; Ti -1.48 -0.98 2.08; Ti 1.51 -0.93 2.11; Ti 0.00 1.85 2.08; Co 0.30 -2.43 -1.32; Si 2.31 1.60 -0.67; N 0.01 -0.02 3.25; Si -1.03 0.42 -3.07; Si -2.16 -2.59 -0.70; N 2.90 -1.77 0.80; N -2.77 -1.93 0.86; N -0.04 3.50 0.99; Co 3.57 -0.33 -0.66; Si -3.24 -0.35 -1.72; Si 2.63 -2.54 -0.79; Co -1.85 -1.69 -2.87; Co -0.86 3.74 -0.79; Ti 0.04 -3.47 1.84; Ti -2.98 1.67 2.01; Ti 2.94 1.73 2.08; Si 0.34 -1.78 -3.73; Co 1.27 0.50 -3.95; Co 2.57 -1.71 -3.00; N -2.92 -0.08 3.23; N 2.95 -0.06 3.25; Co -1.87 2.71 -2.96; N -1.49 2.59 3.29; N 1.48 -2.69 3.22; N -1.41 -2.68 3.26; Si 1.15 3.98 -1.65; N 1.46 2.61 3.31; Si 3.43 0.48 -3.04; N -4.45 0.75 0.93; N 2.90 3.44 1.07; N -2.96 3.43 1.02; Co -3.98 1.76 -1.72; Co 2.51 2.65 -2.97; Si 0.38 2.67 -3.86; Ti -1.44 0.82 4.47; N -1.43 -4.43 1.06; Ti 1.46 0.85 4.48; Ti 0.03 -1.80 4.47; N 1.51 -4.55 0.91; Co -1.17 -4.69 -0.75; Ti 4.44 -0.94 1.84; Si 1.12 -4.72 -0.86; Si -0.95 -3.89 -2.87; Ti -1.45 4.33 1.99; Ti 1.45 4.33 2.04; Si -3.24 3.77 -0.73; Ti 2.97 -3.58 1.93; Co -3.14 0.51 -3.92; Ti -2.90 -3.60 2.07; Co -0.95 -0.45 -5.16; Co 1.22 -3.88 -3.82; Ti 2.95 -1.79 4.44; Ti -2.91 -1.80 4.46; Co 4.66 -2.57 -1.86; Ti -0.02 3.47 4.54; Si -1.07 4.81 -2.94; Si -1.81 1.85 -5.18; Co 3.51 -4.68 -0.63; N 1.49 -0.93 5.67; N -0.01 1.69 5.70; N -1.45 -0.93 5.69; Si 3.33 -3.99 -2.93; Si -1.81 -2.58 -5.17; N -4.37 2.57 3.31; N 4.39 -2.69 3.25; Si 2.59 1.85 -5.20; Si -3.98 2.71 -3.77; Si 1.19 -0.39 -6.03; N 0.00 5.22 3.31; Si -1.73 5.90 -0.66; Co 3.43 -0.41 -5.18; N 0.02 -5.31 3.32; Co -3.10 -3.88 -3.84; Co 0.32 1.78 -6.05; Ti -4.38 0.77 4.50; Si 2.56 -2.58 -5.19; N 1.54 6.07 0.97; Co 1.29 4.90 -3.84; N -1.50 6.10 1.04; N 4.44 -4.47 0.99; Co 0.26 6.13 -1.78; Ti -2.92 3.46 4.52; Ti 2.94 3.48 4.51; Si 4.78 -1.73 -3.89; Ti 1.50 -4.37 4.45; Ti -1.43 -4.40 4.47; Si 2.26 5.99 -0.64; Ti -4.41 4.39 1.94; Co -0.96 4.01 -5.11; Co 0.33 -2.61 -6.04; Ti -1.40 -6.14 1.98; N 2.96 1.71 5.69; N -2.93 1.71 5.72; N 0.02 -3.52 5.70; Ti 1.45 -6.19 2.12; Co -5.56 3.70 -0.76; Si -3.19 -0.36 -6.03; N -2.93 5.20 3.34; N 2.96 -5.31 3.29; Co 2.35 -6.01 -2.57; Ti 0.01 -0.04 6.95; Co -1.85 -6.12 -2.80; Co -3.14 4.95 -3.84; Co -0.94 -4.80 -5.05; Si 0.34 -6.11 -3.56; N 4.39 -0.92 5.68; Si 1.21 4.04 -5.97; N 2.94 -3.56 5.68; N -2.89 -3.56 5.71; N -1.46 4.31 5.79; N 1.48 4.36 5.75; Co -4.17 6.05 -1.02; Si 5.51 -4.71 -1.60; Si -0.99 0.45 -7.36; Ti 1.49 2.54 6.88; Co -4.05 1.80 -6.04; N -4.33 6.10 0.98; Ti -1.42 2.51 7.01; Ti -2.89 -0.03 7.01; Ti 2.91 -0.11 7.04; Ti 1.53 -2.73 7.00; Ti -1.41 -2.69 7.04; Si 1.18 -4.75 -5.94; Si -5.30 4.82 -2.83; Ti -1.43 6.08 4.57; Ti 1.48 6.09 4.55; Ti 4.39 -4.48 4.54; Co -1.88 -1.71 -7.33; Co 3.42 -4.81 -5.09; Ti 4.43 -6.16 1.98; Si -3.19 4.05 -5.96; Co 2.51 -1.71 -7.33; Co -1.87 2.71 -7.29; N 1.46 0.82 7.92; Co 4.71 -2.61 -6.06; Si 3.38 0.45 -7.38; Co 2.52 2.71 -7.31; N -1.47 0.79 8.02; N 0.09 -1.78 8.02; Si -1.84 6.24 -5.12; Co 1.25 0.49 -8.24; Co -5.32 4.00 -5.08; Si -1.00 -3.92 -7.34; Si 0.39 -1.75 -8.21; N -4.38 4.36 5.78; N -5.82 5.22 3.32; N -1.46 -6.17 5.74; N 1.50 -6.18 5.73; Ti 4.37 -2.67 6.87; Si 0.39 2.65 -8.16; N 5.86 -5.34 3.30; Si 4.76 -6.10 -3.77; Co 0.31 6.19 -5.99; N -2.95 -1.81 7.95; Ti 0.02 -5.27 6.91; N 0.07 3.29 8.05; Ti -0.01 5.14 7.05; Ti -4.45 2.63 7.03; N 2.98 -1.81 8.02; Ti -4.38 6.07 4.55; Co -3.15 0.49 -8.22; Si -1.01 4.87 -7.32; Si 3.37 -3.91 -7.38; N -4.40 0.86 7.99; Co 1.24 -3.86 -8.25; N 1.47 -4.43 7.94; Ti -2.90 5.18 7.04; N -1.41 -4.38 7.99; N 2.87 3.54 8.07; Si -4.03 -1.76 -8.22; N -2.92 3.46 8.19; Si 5.57 -4.75 -5.96; Ti 2.96 -5.41 7.17; Si -4.00 2.65 -8.15; Co -0.91 -0.41 -9.48; Co -4.07 6.20 -6.00; N 4.40 -6.20 5.80; Co 1.24 4.90 -8.18; Co -3.16 -3.86 -8.23; Co -1.86 -6.05 -7.26; Co 2.52 -6.05 -7.29; Si -1.80 1.83 -9.47; Si 0.81 -1.68 9.63; Co 1.75 0.59 9.75; Si 0.84 2.72 9.61; Si -1.81 -2.57 -9.54; Co -2.31 0.56 9.76; Co -3.14 4.92 -8.18; Si 2.58 1.79 -9.57; Co 3.43 -0.46 -9.49; Si -6.17 6.23 -5.10; Si 0.38 -6.09 -8.14; N 4.42 -4.31 8.10; N -1.45 6.02 8.16; Co -0.93 4.01 -9.42; Si -5.37 4.85 -7.31; Si -3.18 -1.62 9.66; N 1.43 6.06 8.22; Si 2.53 -2.54 -9.74; Co 0.33 1.83 -10.35; Si 1.27 -0.33 -10.48; Si 4.07 0.52 9.74; Ti -5.80 5.25 7.12; Ti 5.88 -5.27 7.05; Si -3.20 2.67 9.79; Co -0.93 -4.78 -9.46; Co 3.14 -1.76 10.02; Si -0.30 0.32 10.64; Co 1.75 -4.17 9.73; Co -2.30 -4.15 9.62; Co 0.34 -2.54 -10.51; Si -3.26 -0.31 -10.38; Co 2.15 4.64 9.63; Co -1.19 -1.83 10.77; Co -2.35 4.83 9.62; N -4.30 6.25 8.09; Si 1.20 4.02 -10.35; Co 3.43 -4.78 -9.49; Co -1.14 2.58 10.83; Si 4.75 -6.10 -8.15; Co -4.08 1.79 -10.39; Si -0.32 -4.15 10.60; Si 4.06 -4.11 9.88; Co 3.32 2.55 10.68; Si 1.21 -4.74 -10.41; Si -3.20 4.08 -10.30; Co -5.31 3.97 -9.45; Si 0.78 -6.32 9.66; Si -1.83 6.26 -9.55; Si -0.27 4.66 10.65; Co 4.55 -2.65 -10.72; Co 0.32 6.13 -10.39; Si -4.60 4.65 10.63; Co -1.16 -6.29 10.83; Si 5.52 -4.69 -10.38; Co 3.29 -6.25 10.52; Co -4.04 6.20 -10.38; Si -6.18 6.21 -9.44; Si 5.56 -6.29 9.79"}, "notes_on_the_results": {"doubts": ["r²SCAN gives CoSi moments here that are probably that functional's error, and which have moved its values at such interfaces by up to about 30%. So the other methods are the better guide.", "In r²SCAN, at the interface, the final single point has forces of up to 0.44 eV/Å, so the form may lie somewhat lower.", "In r²SCAN and RPBE, at the interface, the cell without the guest is magnetic, which may be an artefact."]}, "run_times": ["relaxations with the learned potential PET-MAD, which propose the guest's sites, 3 runs (128 to 249 atoms): 68 to 728 s each on 16 vCPUs (AMD EPYC, Intel Xeon).", "r²SCAN relaxation, 3 runs (128 atoms): 100 to 180 s each on 8 vCPUs (AMD EPYC).", "r²SCAN single point, with a search for lower electronic states, in the DFT code, 4 runs (128 to 249 atoms): 32 to 436 s each on one H200.", "r²SCAN single point, with a search for lower electronic states, in the DFT code (128 atoms): 689 s on 16 vCPUs (Intel Xeon).", "PBEsol stresses of the perfect crystal, for its lattice, in the DFT code (8 atoms): 11 s on 16 vCPUs (AMD EPYC).", "PBEsol single point, with a search for lower electronic states, in the DFT code (128 atoms): 392 s on 16 vCPUs (Intel Xeon).", "PBEsol single point, with a search for lower electronic states, in the DFT code, 3 runs (128 to 249 atoms): 21 to 63 s each on one H200.", "RPBE stresses of the perfect crystal, for its lattice, in the DFT code (8 atoms): 11 s on 16 vCPUs (AMD EPYC).", "RPBE single point, with a search for lower electronic states, in the DFT code (128 atoms): 209 s on 16 vCPUs (AMD EPYC).", "RPBE single point, with a search for lower electronic states, in the DFT code, 4 runs (128 to 249 atoms): 24 to 195 s each on one H100.", "r²SCAN relaxation (249 atoms): 18 s on one H200.", "r²SCAN relaxation, 8 runs (249 atoms): 364 to 686 s each on 16 vCPUs (AMD EPYC, AMD EPYC 9755, Intel Xeon).", "r²SCAN single point, with a search for lower electronic states, in the DFT code, 4 runs (249 atoms): 1,524 to 2,604 s each on 32 vCPUs (AMD EPYC, Intel Xeon).", "r²SCAN single point, with a search for lower electronic states, in the DFT code, 7 runs (128 to 432 atoms): 38 to 304 s each on one H100.", "PBEsol single point, with a search for lower electronic states, in the DFT code (249 atoms): 982 s on 32 vCPUs (AMD EPYC).", "RPBE single point, with a search for lower electronic states, in the DFT code (249 atoms): 1,257 s on 32 vCPUs (AMD EPYC).", "r²SCAN relaxation, 4 runs (249 to 432 atoms): 18 to 86 s each on one H100.", "r²SCAN relaxation, in which at least one calculation stopped for want of memory, 3 runs: 410 to 1,270 s each on 16 vCPUs (AMD EPYC, Intel Xeon).", "r²SCAN relaxation, 2 runs (249 atoms): 1,121 to 1,811 s each on 32 vCPUs (AMD EPYC, Intel Xeon).", "PBEsol single point, with a search for lower electronic states, in the DFT code, 2 runs (249 atoms): 66 to 85 s each on one H100.", "RPBE single point, with a search for lower electronic states, in the DFT code (249 atoms): 125 s on one H200."]}